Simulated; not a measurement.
{"material": "amorphous In₈₈W₁₂ oxide", "nominal_atomic_percent": {"In": 32.84, "O": 62.69, "W": 4.48}, "how_its_cells_were_made": "The learned potential PET-MAD-S 1.6 cooled 6 melts of about 100 atoms (starting temperature 3200 to 3800 K) at 69 to 84 K/ps, with its pressure corrected to DFT's, to 45% of their starting temperature, and then to 300 K in a few ps. VASP, in r²SCAN+rVV10 without spin, then relaxed each glass's atoms and volume at 0 K. Springs kept the hot anions from pairing. So fast a quench leaves more disorder than a real glass has, and the composition may really crystallise or unmix.", "cell": "Number 2 of 5. One cell's values scatter about the glass's.", "atoms_in_the_cell": {"In": 32, "O": 63, "W": 5}, "structure": {"method": "A learned potential's quench, last relaxed in r²SCAN+rVV10 by our DFT code.", "cubic_cell_side_angstrom": 10.987, "positions_angstrom": {"In": [[1.76, 6.14, 3.07], [7.38, 10.46, 1.19], [8.95, 4.71, 8.15], [4.22, 10.1, 6.8], [10.48, 3.95, 2.43], [1.79, 9.54, 3.69], [7.53, 5.28, 1.72], [1.47, 1.29, 0.42], [5.12, 2.27, 1.02], [6.11, 4.43, 9.79], [2.77, 4.49, 0.49], [7.39, 2.54, 3.66], [6.7, 7.98, 4.53], [10.23, 0.47, 2.55], [4.87, 7.58, 1.31], [9.65, 8.99, 5.67], [1.39, 4.57, 8.72], [2.98, 4.02, 6.06], [10.27, 6.02, 10.86], [9.52, 5.68, 4.99], [1.62, 9.0, 0.39], [4.94, 5.23, 3.49], [3.66, 7.24, 8.84], [6.99, 7.33, 9.89], [3.3, 2.04, 8.95], [9.95, 8.17, 2.45], [0.97, 10.38, 7.85], [9.82, 9.72, 10.14], [7.65, 10.1, 7.86], [6.2, 5.33, 6.74], [4.76, 10.26, 10.28], [2.5, 2.17, 3.44]], "O": [[3.92, 9.24, 2.32], [6.7, 3.19, 5.48], [9.34, 9.8, 1.32], [10.3, 1.4, 0.45], [0.56, 2.16, 2.56], [6.22, 8.84, 0.21], [9.92, 9.85, 7.55], [8.85, 7.56, 4.17], [5.44, 6.34, 5.18], [10.23, 3.95, 6.51], [2.04, 3.04, 7.58], [5.6, 6.33, 8.6], [10.55, 9.83, 3.91], [4.38, 3.54, 10.43], [3.14, 0.22, 3.79], [3.69, 8.05, 6.95], [4.97, 9.59, 4.88], [5.59, 9.79, 8.42], [5.38, 1.77, 8.66], [8.19, 5.61, 9.93], [8.22, 5.92, 6.58], [0.85, 5.14, 1.25], [7.05, 3.79, 8.04], [5.99, 5.96, 0.32], [10.87, 8.01, 10.85], [1.09, 8.0, 2.33], [3.2, 4.18, 4.06], [6.96, 2.7, 10.94], [2.44, 7.48, 4.6], [1.25, 10.63, 1.76], [9.68, 1.69, 4.77], [6.26, 6.82, 2.76], [7.59, 9.16, 5.99], [8.29, 8.71, 9.24], [5.49, 1.27, 3.41], [9.2, 6.46, 1.57], [2.62, 5.8, 9.83], [0.28, 5.07, 4.04], [6.62, 9.68, 3.05], [9.33, 2.81, 9.25], [3.52, 8.47, 10.61], [1.44, 8.2, 8.09], [8.62, 4.33, 3.5], [3.14, 2.67, 1.61], [10.96, 7.27, 5.93], [10.88, 1.26, 7.36], [2.15, 5.8, 6.87], [7.57, 1.1, 7.17], [5.43, 0.21, 1.16], [6.07, 3.8, 2.4], [4.97, 1.08, 6.13], [3.37, 0.75, 10.61], [1.46, 2.34, 5.23], [1.61, 9.52, 5.86], [2.87, 0.18, 7.91], [10.67, 5.54, 8.92], [4.73, 3.81, 7.05], [9.12, 3.79, 0.83], [3.56, 5.97, 1.96], [1.66, 3.04, 10.23], [0.76, 10.53, 9.99], [8.18, 0.38, 10.31], [8.26, 1.29, 2.21]], "W": [[8.78, 2.19, 10.78], [1.75, 7.58, 6.38], [10.82, 2.32, 5.99], [4.94, 10.52, 3.3], [6.11, 2.13, 7.01]]}}, "density": {"method": "The volume that VASP's r²SCAN+rVV10 gave after the learned potential's quench.", "known_error": "It was 4% from the measured density (root mean square) in 45 oxide glasses and dense films.", "g_per_cm3": 7.01}, "thermal_conductivity": {"method": "Calculated by the harmonic theory of Allen and Feldman, in r²SCAN+rVV10 without spin, by our plane-wave PAW DFT code. That relaxed the cell's atoms again at its volume, to 0.003 eV/Å, and found its force constants by perturbation theory, at 500 eV and Γ. They were interpolated to 4×4×4 wavevectors, with the long-ranged forces of the Born charges. A mode's diffusivity sums its couplings to the others by the heat flux, and we gave that sum's delta function a Gaussian's standard deviation of 1 meV, which is four spacings of the lower half of the modes. The modes have Bose–Einstein statistics, and the structure is frozen at every temperature. Anharmonicity, the long free paths of sound waves, any electrons' heat and a film's interfaces are left out.", "known_error": "It usually reads low, and it failed its check on films. For about 55 bulk oxide glasses at room temperature, it gave a median 0.8 of the measured value, and 0.65 to 1.1 for eight in ten. About a quarter of those were measured as diffusivities, which we multiplied by our own heat capacities. For 19 oxide and nitride films the median was 0.8 too, but that range was 0.5 to 1.6, and it predicted the changes between one laboratory's films no better than assuming none. In–Zn and In–Ga–Zn oxides read 0.45 to 0.75, and no oxide of Hf or Zr could be checked. Other temperatures are nearly unchecked, and the cold values can be much lower still, as Si₃N₄'s was at 100 K.", "at_300_k_w_per_m_k": 0.716, "along_x_y_and_z_at_300_k_w_per_m_k": [0.728, 0.709, 0.711], "by_temperature_w_per_m_k": {"100 K": 0.415, "150 K": 0.537, "200 K": 0.62, "250 K": 0.677, "300 K": 0.716, "400 K": 0.764, "500 K": 0.79, "600 K": 0.805}}, "dielectric_response": {"method": "Perturbation theory in r²SCAN+rVV10 by our DFT code, on a shifted 2×2×2 mesh, with the ions' part from the harmonic modes at Γ. One soft mode can dominate that part in a cell.", "known_error": "These weren't themselves checked against measurements. In 356 oxide cells both constants were a median 2% above those of a method in VASP, whose static constant erred by about 25% against measured oxides. That one was 1.6 to 1.8 times too high for five of nine films with much La or Zr, and only 0.4 to 0.6 of the four highest measured constants, those of Nb₂O₅, SrTa₂O₆, LaLuO₃ and a bismuth borate.", "electronic_dielectric_constant": 4.43, "static_dielectric_constant": 18.6, "mean_born_charges_e": {"In": 3.36, "O": -2.18, "W": 5.91}}, "notes_on_the_results": {"remarks": ["One melt gave no relaxation. The relaxation stalled."]}, "run_times": ["r²SCAN+rVV10 relaxation, perturbation theory with a field and Allen–Feldman sums in our DFT code (100 atoms): 578 s on 16 vCPUs (AMD EPYC)."]}